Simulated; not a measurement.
{"formula": "C17H16Cl2FePdS2", "space_group": "P-1", "property": "Bader charges", "method": {"name": "r²SCAN+rVV10, with Bader's analysis of the density", "program": "our DFT code", "known_error": "In our tests on over 100 crystals, our DFT code's and VASP's mean charges of an element differed by 0.01 e in the median, and by about 0.3 e at most, in perchlorates, where our DFT code's match a calculation with all the electrons."}, "notes": ["Sites are numbered by element in the order of the structure's list, and are given only where an element's atoms differ by 0.05 e or more.", "A Bader charge is not an oxidation state: in a salt it's usually smaller, and in an alloy it also counts how the atoms share the space.", "Our own script averages the atoms' charges, and gives any maximum of the density on a bond between two like atoms of a non-metal or metalloid to those atoms."], "caution": "The crystal's structure or ground state is in some doubt; see the notes after the results.", "values": {"mean_charges_e": {"Fe": 0.84, "Pd": 0.53, "C": -0.13, "H": 0.09, "S": 0.2, "Cl": -0.56}, "charges_of_unlike_sites_e": {"C1": -0.03, "C2": -0.14, "C3": 0.0, "C4": -0.14, "C5": -0.13, "C6": -0.13, "C7": -0.03, "C8": -0.29, "C9": -0.18, "C10": -0.13, "C11": -0.29, "C12": -0.03, "C13": -0.13, "C14": -0.14, "C15": -0.03, "C16": -0.17, "C17": -0.15, "H1": 0.1, "H2": 0.08, "H3": 0.1, "H4": 0.09, "H5": 0.06, "H6": 0.11, "H7": 0.12, "H8": 0.11, "H9": 0.11, "H10": 0.11, "H11": 0.1, "H12": 0.1, "H13": 0.06, "H14": 0.07, "H15": 0.08, "H16": 0.11}, "mean_basin_volumes_Å3": {"Fe": 10.0, "Pd": 19.5, "C": 10.8, "H": 6.1, "S": 20.0, "Cl": 31.2}}, "structure": {"cell": {"a": 5.806, "b": 8.519, "c": 17.538, "alpha": 91.56, "beta": 95.37, "gamma": 102.8}, "sites": [["Fe", "2i", 0.1742, 0.1126, 0.1979], ["Pd", "2i", 0.0626, 0.6691, 0.2194], ["C", "2i", 0.0155, 0.2292, 0.4828], ["C", "2i", 0.0372, 0.7941, 0.7355], ["C", "2i", 0.0232, 0.8231, 0.4441], ["C", "2i", 0.0554, 0.961, 0.7234], ["C", "2i", 0.0399, 0.9757, 0.1004], ["C", "2i", 0.0489, 0.1411, 0.0875], ["C", "2i", 0.1299, 0.6809, 0.5544], ["C", "2i", 0.1794, 0.0211, 0.3021], ["C", "2i", 0.212, 0.786, 0.4096], ["C", "2i", 0.2044, 0.2896, 0.2818], ["C", "2i", 0.2775, 0.9628, 0.1246], ["C", "2i", 0.3192, 0.6461, 0.5194], ["C", "2i", 0.2882, 0.2298, 0.104], ["C", "2i", 0.3403, 0.1763, 0.3051], ["C", "2i", 0.3622, 0.6988, 0.4468], ["C", "2i", 0.3713, 0.6926, 0.0579], ["C", "2i", 0.4316, 0.1202, 0.1267], ["H", "2i", 0.0996, 0.8063, 0.9292], ["H", "2i", 0.0916, 0.1089, 0.5855], ["H", "2i", 0.1142, 0.1234, 0.9054], ["H", "2i", 0.0954, 0.6357, 0.6102], ["H", "2i", 0.1618, 0.201, 0.4551], ["H", "2i", 0.1782, 0.7371, 0.7562], ["H", "2i", 0.2119, 0.0581, 0.7328], ["H", "2i", 0.1905, 0.6426, 0.0329], ["H", "2i", 0.2748, 0.4165, 0.2751], ["H", "2i", 0.3494, 0.3587, 0.1029], ["H", "2i", 0.4716, 0.5993, 0.066], ["H", "2i", 0.3802, 0.8508, 0.8559], ["H", "2i", 0.4339, 0.5782, 0.5493], ["H", "2i", 0.4654, 0.7847, 0.0229], ["H", "2i", 0.5099, 0.6735, 0.4187], ["H", "2i", 0.471, 0.7998, 0.6787], ["S", "2i", 0.2797, 0.843, 0.3163], ["S", "2i", 0.3736, 0.788, 0.1512], ["Cl", "2i", 0.1381, 0.4947, 0.8844], ["Cl", "2i", 0.252, 0.4198, 0.7087]], "relaxed_in": "r²SCAN+rVV10", "starting_structure": "a measured one from the Crystallography Open Database"}, "ground_state": {"method": "r²SCAN+rVV10", "program": "our DFT code", "energy_above_hull_meV_per_atom": 202, "magnetic_order": "none"}, "notes_on_the_results": {"notes": ["The remaining notes are on the crystal's structure and ground state.", "Its volume ends 5% smaller than in the measured structure from which it began. The calculation leaves out thermal and zero-point expansion.", "In our tests on crystals of molecules, so narrow a gap in r²SCAN+rVV10 was typically 40 to 50% narrower than HSE06's."]}, "run_times": {"this_property": ["Our DFT code, r²SCAN+rVV10 single point with Bader charges (78 atoms, 56 k-points): 87 s on 16 vCPUs (Intel Xeon)."]}}